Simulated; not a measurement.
{"title": "A matched pair for the selective deposition of Ru: Ru(EtCp)₂, with nPrCOOH as the inhibitor, on Ru(0001) and on SiOCH", "precursor": "Ru(EtCp)₂ [bis(ethylcyclopentadienyl)ruthenium]", "inhibitor": "nPrCOOH [butanoic acid]", "co-reactant": "H₂ [hydrogen]", "series": ["Selective deposition: Ru(EtCp)₂ [bis(ethylcyclopentadienyl)ruthenium], after each inhibitor, on two surfaces. The first is bare Ru(0001), and the second is methylated amorphous SiO₂ (a model of SiOCH), with 2.8 Si–CH₃ and 1.4 OH per nm²"], "method": "Plane-wave PAW DFT, on periodic slabs. Learned potentials quenched any glass and proposed the poses and paths, and r²SCAN+rVV10 refined the lowest, so it gives the structures, bond lengths and charges. The other functionals' energies are single points on those structures, with hybrids only where the slab has a gap. A lower pose or path may exist, and only a few sorts of first reaction were searched. On a layer those were up to three sorts at what is left of the surface, and one attack on the inhibitor.", "known_errors": "Such calculations failed our test of whether they predict a measured selectivity. A kinetic rule, which we fixed beforehand, turned their energies into a call of growth on one surface, on the other, or with no selectivity. It was right for 22 of 50 published cases (44%), where always saying “no selectivity” is right for 25. Of the 25 selective cases it got 6 and had 3 backwards, and it called 9 of the other 25 selective. Where all the functionals agreed it was right for 19 of 38. On 24 further cases it got 11, as does that same guess. This tests the slabs, the energies and that rule together, and says nothing of any one energy's accuracy. The simpler comparisons of rates that are given here weren't tested themselves, and neither they nor the methods' agreement should be read as a forecast of whether or where a film grows. Each surface is one small, ideal patch, which is taken to stay as it is. A rate is that of the most reactive site that was found, however scarce, so a face with few such sites can seem as reactive as one with many. Steps, grain boundaries, dirt, later reactions, the precursor's decomposition in the gas and the growth of nuclei are left out, so a ratio of first steps' rates isn't a film's selectivity. This method's transition states missed our check against measurements: r²SCAN+rVV10 put 18 of 19, mostly of small molecules on silicon and metals, lower against the gas than experiments do, and was off by 0.38 eV on average (76% of their mean size, or 3.7 decades in a rate at 250 °C), and rev-vdW-DF2 by 0.30 eV (59%). A second check judged r²SCAN+rVV10's mean errors by pass marks that we fixed beforehand. Its measurements are mostly of small molecules, and its desorptions mostly of weakly bound ones, near 200 K. The 55 free-energy barriers to desorption from metals were 22% off, mostly too high, which passes, but is no better than guessing one value for all (rev-vdW-DF2 was 30% off, mostly too low, and misses). Without Au and Ag r²SCAN+rVV10's error is 32%, which would miss. The 31 on bare oxides and graphite were 18% off, which passes (rev-vdW-DF2 was 29% off, and misses). The 20 prefactors of desorption were 1.5 decades off, mostly too high, which only just passes, but is no better than guessing one value for all. The 16 free-energy barriers to a first reaction on metals were 26% off, mostly too low, which misses (rev-vdW-DF2 was 26% off, mostly too low, and misses). The 14 free-energy barriers to a layer's decomposition on metals were 51% off, mostly too high, which misses, and is no better than guessing one value for all (rev-vdW-DF2 was 50% off, and misses). The worst was four times too high, in a perfect layer that left its fragments no free site, and 3 more layers gave no value. The 10 chances that a precursor reacts at a collision were 4.2 decades off, too high in 8, which misses, and is no better than guessing one value for all (rev-vdW-DF2 was 4.0 decades off, too high in 8, and misses). About half of those references are our estimates from the dose that saturates a face, whereas the calculation is for its best site. The 12 chances that H₂ or CH₄ reacts at a collision with a metal were 1.6 decades off, too high in 12, which passes (rev-vdW-DF2 was 1.0 decades off, too high in 10, and passes). The 43 full layers' densities were 27% off, which misses. On metals the outcome was right for 42 of 43 molecules that react on heating, and 18 of 27 that leave whole, which misses. Another 5 of its slowest cases hadn't ended. No rate was checked for a precursor of Mo, Ru or Hf, on a native oxide, or for any precursor on a layer. The SiOCH slab may not be in its lowest form. ", "definitions": "Energies are electronic ones, in eV, with no zero-point term. A binding energy, a top and a reaction energy count from the surface and the molecule apart, and are negative where they lie lower. A reaction's top is its highest saddle, or what stands in for one, and its products may lie higher still. Its barrier is that top above the whole molecule's bound state, as it's given. No barrier was searched between that state and the gas or a path's start, so the desorption barrier is taken as the binding's size. A reaction's values are those of the site where its path was followed, and its product may lie lower at another. A table of the fastest reaction's rates takes each method's own fastest at each temperature. But on a layer each reaction's way in from the gas was followed too, and gives the top where it's the harder step. A layer's loss counts from the intact layer, with any co-reactant apart. It's that of one of the better-held molecules, so a weaker one may go sooner, and the last ones later. A method that has no value for it is given r²SCAN+rVV10's in the fates. Those and the uptakes are a freshly dosed layer's, before any co-reactant. A star marks what is bound to the surface, and ·H a molecule or ligand that has taken up a hydrogen.", "rates": {"about": "Rates are by transition-state theory, from each named method's energies on r²SCAN+rVV10's structures, with a value for each temperature. The spread is the range of the methods' logarithms. rev-vdW-DF2 and optB88-vdW are close kin, so their agreement shows little. Gases are ideal, with their translation, rigid rotation, symmetry number and spin. Calculated vibrations are r²SCAN+rVV10's harmonic ones, of the whole molecule and of the surface's light atoms that it engages. A small imaginary one counts as real, and any under 50 cm⁻¹ is raised to that. Estimated vibrations come from a rule of ours, which turns a gas's rigid motions into soft vibrations and is fitted to calculated ones, so their prefactors are only typical ones. On 919 calculated states, most of them outside that fit, it misses the free energy's thermal part by 12% on average (about 13-fold in a rate at 280 °C), and by far more with bulky ligands, so it's shifted to match a like calculated state where there is one. For a bulky precursor that is bonded or reacting on an insulator's layer, that shift instead comes from fits of ours to how tightly its structure is held, made on about 4,000 calculated states. With each face left out in turn, they miss those states' thermal part by 5% on average (about threefold in a rate at 250 °C). They're less sure in the most crowded states, and at a top that is no saddle. On a conductor's layer the same fits are used, and are less sure, since they were made on insulators. They're corrected there by half of their mean miss on the clean face, for that precursor or else for others. Every site is taken to cover 0.2 nm², to match the calculated one, to ignore its neighbours and to trap each molecule that strikes it while it's empty. Desorption follows from that by detailed balance. “At once” marks a constant over kT/h, about 10¹³ s⁻¹, where this theory fails and no spread is given. A reaction's rate is how fast an unreacted site is converted for good, if that were its only reaction. A product can fall back until its by-product leaves, or until a further step uses it up, which is assumed to take a second. Only the time that a site spends unreacted is counted, so a rate can exceed that step's. A layer's group that leaves as a molecule counts as lost only once it's in the gas. An H atom that splits off an arriving molecule on a metal is assumed not to return. The rate includes the wait for a molecule, so it can't exceed the collisions, and methods that all reach that limit may still differ on the barrier. Tunnelling, other conformers and a weakly bound molecule's free gliding are left out, so the spread isn't the whole error. These are single steps on an ideal face, and not rates of growth.", "celsius": [150, 250, 350], "pressures_Pa": {"precursor": 10, "inhibitor": 100, "co-reactant": 100}}, "surfaces": {"Ru(0001)": {"is": "bare Ru(0001)", "work_function_eV": {"r²SCAN+rVV10": 5.15}}, "SiOCH": {"is": "methylated amorphous SiO₂ (a model of SiOCH), with 2.8 Si–CH₃ and 1.4 OH per nm²", "note": "This is one patch of 1.5 nm² of one glass, whose sites differ from each other and from other patches'. It has strained small rings, and hollows about 5 Å deep. Its methyls are all on top, where a real low-k film also has them inside, and often pores.", "slab's_band_edges_from_the_vacuum_eV": {"r²SCAN+rVV10": {"highest_filled": -7.73, "lowest_empty": -1.43}, "HSE06-D3(BJ)": {"highest_filled": -8.57, "lowest_empty": -1.24}}}}, "precursor_on_the_clean_surfaces": {"Ru(0001)": {"cell": "1.01 nm², 64 atoms before the gas, 3×3 k-points and 510 eV", "doubts": ["Some of these results are doubtful; see the notes after them."], "whole_molecule": {"held_by": "3 bonds between its Ru and the face's Ru and 5 bonds between its C and the face's Ru", "shortest_distances_Å": {"its Ru to the face's Ru": 2.56, "its C to the face's Ru": 2.14}, "its_most_stretched_bond": "Ru–C, by 114%", "bader_charge_of_the_bound_molecule_e": -0.38, "binding_energy_eV": {"r²SCAN+rVV10": -3.15, "rev-vdW-DF2": -2.7, "optB88-vdW": -2.62, "spread": "0.53 eV (17%)"}, "vibrations": "calculated", "desorption": {"log10_prefactor_per_second_at_250_C": 18.1, "log10_rate_constant_per_second": {"r²SCAN+rVV10": [-20.3, -13.0, -8.0], "rev-vdW-DF2": [-15.0, -8.6, -4.3], "optB88-vdW": [-14.0, -7.9, -3.7], "spread": [6.3, 5.1, 4.3]}}}, "fastest_reaction_by_r²SCAN+rVV10_at_250_C": {"equation": "Ru(EtCp)₂ → C₁₄H₁₇Ru* + H*, by C–H scission", "doubts": ["Its top is the highest structure on the lowest way through all that DFT's search calculated, and may be no true saddle.", "Some of these results are doubtful; see the notes after them."], "sort": "scission of one of its C–H bonds", "lengths_at_its_top_Å": {"C–H, parting": 1.44}, "bader_charge_of_the_gas's_atoms_at_its_end_e": -0.59, "reaction_energy_eV": {"r²SCAN+rVV10": -3.94, "rev-vdW-DF2": -3.44, "optB88-vdW": -3.31, "spread": "0.63 eV (16%)"}, "vibrations": "calculated", "log10_prefactor_per_second_at_250_C": 13.0, "notes_on_the_results": {"doubts": ["An approximate top stands in for its transition state, so its rate is rough.", "On its path the molecule comes near its periodic image, so the values include that contact."]}}, "other_reactions": [{"equation": "Ru(EtCp)₂ → Ru(EtCp)* + EtCp*", "no_result": "DFT followed it, but its top, its product or its rate was unsound, so its values are left out. As calculated it wasn't clearly faster than those that are given, though it might be."}], "notes_on_the_results": {"doubts": ["The bound molecule comes within 2.3 Å of its periodic image, so its energy includes that contact.", "The bound molecule has a bond far longer than in the gas (Ru–C, by 114%), so it's only loosely called whole. Its binding, and the barriers that count from it, are those of a molecule that has already opened or partly come apart."]}}, "SiOCH": {"cell": "1.45 nm², 109 atoms before the gas, 1×1 k-points and 540 eV", "whole_molecule": {"held_by": "no bond or hydrogen bond, going by distances", "shortest_distances_Å": {"its C to the face's H": 2.1}, "bader_charge_of_the_bound_molecule_e": 0.03, "binding_energy_eV": {"r²SCAN+rVV10": -0.84, "rev-vdW-DF2": -0.77, "optB88-vdW": -1.1, "HSE06-D3(BJ)": -0.97, "ωB97M-V": -0.9, "spread": "0.33 eV (39%)"}, "vibrations": "calculated", "desorption": {"log10_prefactor_per_second_at_250_C": 17.3, "log10_rate_constant_per_second": {"r²SCAN+rVV10": [8.6, 10.3, 11.4], "rev-vdW-DF2": [9.3, 10.9, 11.9], "optB88-vdW": [5.5, 7.8, 9.3], "HSE06-D3(BJ)": [7.0, 9.0, 10.3], "ωB97M-V": [7.8, 9.6, 10.8], "spread": [3.8, 3.1, 2.6]}}}, "fastest_reaction_by_r²SCAN+rVV10_at_250_C": {"equation": "O–H* + Ru(EtCp)₂ → O–Ru(EtCp)* + EtCpH", "doubts": ["Some of these results are doubtful; see the notes after them."], "sort": "exchange of its EtCp with the face's O–H", "lengths_at_its_top_Å": {"O–H, parting": 1.24, "H–C, forming": 1.35, "Ru–O, forming": 2.17}, "reaction_energy_with_the_by_product_in_the_gas_eV": {"r²SCAN+rVV10": 1.98, "rev-vdW-DF2": 1.89, "optB88-vdW": 1.57, "HSE06-D3(BJ)": 1.96, "ωB97M-V": 2.02, "spread": "0.45 eV (23%)"}, "desorption_barrier_of_the_by_product_eV": {"r²SCAN+rVV10": 1.73, "rev-vdW-DF2": 1.62, "optB88-vdW": 1.71, "HSE06-D3(BJ)": 1.57, "ωB97M-V": 1.57, "spread": "0.16 eV (9%)"}, "vibrations": "calculated", "log10_prefactor_per_second_at_250_C": 12.2, "notes_on_the_results": {"doubts": ["A stretch of its way has no located saddle, and a higher one may lie there."]}}}}, "inhibitor_on_the_clean_surfaces": {"Ru(0001)": {"cell": "1.01 nm², 64 atoms before the gas, 3×3 k-points and 540 eV", "whole_molecule": {"held_by": "1 bond between its O and the face's Ru", "shortest_distances_Å": {"its O to the face's Ru": 2.14}, "its_most_stretched_bond": "O–H, by 4%", "bader_charge_of_the_bound_molecule_e": -0.05, "binding_energy_eV": {"r²SCAN+rVV10": -1.27, "rev-vdW-DF2": -1.04, "optB88-vdW": -1.12, "spread": "0.23 eV (18%)"}, "vibrations": "calculated", "desorption": {"log10_prefactor_per_second_at_250_C": 17.3, "log10_rate_constant_per_second": {"r²SCAN+rVV10": [2.9, 5.7, 7.5], "rev-vdW-DF2": [5.6, 7.9, 9.4], "optB88-vdW": [4.7, 7.2, 8.8], "spread": [2.7, 2.2, 1.9]}}}, "fastest_reaction_by_r²SCAN+rVV10_at_250_C": {"equation": "nPrCOOH → C₄H₇O₂* + H*, by C–H scission", "doubts": ["Some of these results are doubtful; see the notes after them."], "sort": "scission of one of its C–H bonds", "lengths_at_its_top_Å": {"C–H, parting": 1.44}, "bader_charge_of_the_gas's_atoms_at_its_end_e": -0.74, "vibrations": "calculated", "log10_prefactor_per_second_at_250_C": 12.0, "notes_on_the_results": {"doubts": ["Its reaction energy is that of a lower form of the product, to which no way was calculated."]}}, "other_reactions": [{"equation": "nPrCOOH → C₄H₇O₂* + H*, by O–H scission", "doubts": ["Some of these results are doubtful; see the notes after them."], "notes_on_the_results": {"doubts": ["Its reaction energy is that of a lower form of the product, to which no way was calculated."]}}]}, "SiOCH": {"cell": "1.45 nm², 109 atoms before the gas, 1×1 k-points and 540 eV", "whole_molecule": {"held_by": "1 hydrogen bond between its O and the face's H and 1 hydrogen bond between its H and the face's O", "shortest_distances_Å": {"its O to the face's H": 1.73, "its H to the face's O": 1.87}, "bader_charge_of_the_bound_molecule_e": 0.01, "binding_energy_eV": {"r²SCAN+rVV10": -0.97, "rev-vdW-DF2": -0.91, "optB88-vdW": -1.12, "HSE06-D3(BJ)": -1.0, "ωB97M-V": -0.97, "spread": "0.21 eV (22%)"}, "vibrations": "calculated", "desorption": {"log10_prefactor_per_second_at_250_C": 17.9, "log10_rate_constant_per_second": {"r²SCAN+rVV10": [7.7, 9.6, 11.0], "rev-vdW-DF2": [8.3, 10.1, 11.4], "optB88-vdW": [5.8, 8.1, 9.7], "HSE06-D3(BJ)": [7.3, 9.3, 10.7], "ωB97M-V": [7.6, 9.6, 10.9], "spread": [2.5, 2.0, 1.7]}}}, "fastest_reaction_by_r²SCAN+rVV10_at_250_C": {"equation": "OH* + nPrCOOH → C₄H₇O₂* + H₂O", "sort": "condensation of its O–H with the face's O–H group", "lengths_at_its_top_Å": {"O–H, parting": 1.16, "Si–O, parting": 1.79, "H–O, forming": 1.23, "Si–O, forming": 1.82}, "reaction_energy_with_the_by_product_in_the_gas_eV": {"r²SCAN+rVV10": -0.05, "rev-vdW-DF2": 0.0, "optB88-vdW": -0.19, "HSE06-D3(BJ)": -0.08, "ωB97M-V": -0.13, "spread": "0.19 eV"}, "desorption_barrier_of_the_by_product_eV": {"r²SCAN+rVV10": 0.4, "rev-vdW-DF2": 0.37, "optB88-vdW": 0.43, "HSE06-D3(BJ)": 0.4, "ωB97M-V": 0.37, "spread": "0.06 eV (15%)"}, "vibrations": "calculated", "log10_prefactor_per_second_at_250_C": 12.1}, "other_reactions": [{"equation": "nPrCOOH → C₄H₇O₂* + H*, by O–H scission, opening one of the face's Si–O bonds", "doubts": ["Some of these results are doubtful; see the notes after them."], "notes_on_the_results": {"doubts": ["At 250 °C its product mostly falls back.", "Its reaction energy is that of a lower form of the product, to which no way was calculated."]}}]}}, "inhibitor_layers": {"Ru(0001)": {"form": "a layer of C₄H₇O₂ from nPrCOOH, held by O–Ru bonds (nPrCOOH → C₄H₇O₂* + ½ H₂)", "molecules_in_the_cell": 10, "molecules_per_nm2": 6.3, "height_Å": 6.6, "bonds_to_the_face": {"O–Ru": {"for_each_molecule": 2.0, "mean_Å": 2.09}}, "share_of_the_face_hidden_from_above": 1.0, "widest_opening_from_above_Å": 0.0, "widest_opening_with_one_missing_Å": 1.8, "energy_of_adding_the_first_eV": {"r²SCAN+rVV10": -1.7, "rev-vdW-DF2": -1.46, "optB88-vdW": -1.58, "spread": "0.24 eV (14%)"}, "loss_by_heat": {"equation": "C₄H₇O₂* → C₄H₇O* + O*", "doubts": ["An acid's layer on a metal may also decompose by C–H scission, which wasn't searched, and so may go far sooner than this.", "Some of these results are doubtful; see the notes after them."], "reaction_energy_eV": {"r²SCAN+rVV10": 1.13, "rev-vdW-DF2": 0.97, "optB88-vdW": 1.03, "spread": "0.16 eV (14%)"}, "vibrations": "calculated and estimated", "log10_rate_of_crossing_its_top_per_molecule_per_second": {"r²SCAN+rVV10": [-4.8, -1.4, 1.0], "rev-vdW-DF2": [-2.0, 0.9, 2.9], "optB88-vdW": [-3.1, 0.0, 2.1], "spread": [2.8, 2.3, 1.9]}, "notes_on_the_results": {"doubts": ["By r²SCAN+rVV10 at 250 °C its product mostly falls back, so its rate of crossing is an upper limit on its decomposing by this path.", "In C₄H₇O₂* → C₄H₇O* + O* nothing was followed to the gas. Its products lie where the path ended, which may be far above their lowest places. So the molecule may decompose nearly as fast as it crosses that top."]}}}, "SiOCH": {"form": "a layer of C₄H₇O₂ from nPrCOOH, held by O–Si bonds, in place of some of the face's OH (nPrCOOH + OH* → C₄H₇O₂* + H₂O)", "doubts": ["Some of these results are doubtful; see the notes after them."], "molecules_in_the_cell": 1, "molecules_per_nm2": 0.7, "height_Å": 2.2, "bonds_to_the_face": {"O–Si": {"for_each_molecule": 1.0, "mean_Å": 1.66}}, "share_of_the_face_hidden_from_above": 0.2, "widest_opening_from_above_Å": 10.1, "face's_protons_left_in_the_cell": {"O–H": 1}, "energy_of_adding_the_first_eV": {"r²SCAN+rVV10": -0.14, "rev-vdW-DF2": -0.1, "optB88-vdW": -0.26, "HSE06-D3(BJ)": -0.16, "ωB97M-V": -0.21, "spread": "0.16 eV (114%)"}, "loss_by_H₂": {"equation": "C₄H₇O₂* + H₂ → nPrCOOH + H*", "reaction_energy_with_the_by_product_in_the_gas_eV": {"r²SCAN+rVV10": 1.22, "rev-vdW-DF2": 1.07, "optB88-vdW": 1.29, "HSE06-D3(BJ)": 1.11, "ωB97M-V": 1.23, "spread": "0.22 eV (18%)"}, "vibrations": "calculated", "log10_rate_per_molecule_per_second": {"r²SCAN+rVV10": [-14.4, -11.0, -8.7], "rev-vdW-DF2": [-13.9, -10.6, -8.4], "optB88-vdW": [-14.7, -11.3, -9.0], "HSE06-D3(BJ)": [-13.6, -10.4, -8.2], "ωB97M-V": [-16.5, -12.8, -10.2], "spread": [2.9, 2.4, 2.0]}}, "notes_on_the_results": {"doubts": ["The layer that we call full hides 20% of the face, not counting the face's own groups, and has an opening 10.1 Å wide. Molecules in another form might fill that."]}}}, "precursor_on_a_full_layer": {"Ru(0001)": {"note": "These take the layer as given, though r²SCAN+rVV10 doesn't show it to stay at 350 °C.", "not_searched": ["The clean face's reaction Ru(EtCp)₂ → Ru(EtCp)* + EtCp* wasn't searched here."], "whole_molecule": {"held_by": "no bond or hydrogen bond, going by distances", "shortest_distances_Å": {"its H to an inhibitor's H": 2.2}, "height_of_its_Ru_above_the_undisturbed_layer's_highest_heavy_atom_Å": 4.3, "bader_charge_of_the_bound_molecule_e": 0.0, "binding_energy_eV": {"r²SCAN+rVV10": -0.54, "rev-vdW-DF2": -0.5, "optB88-vdW": -0.74, "spread": "0.24 eV (44%)"}, "vibrations": "estimated", "desorption": {"log10_rate_constant_per_second": {"r²SCAN+rVV10": ["at once", "at once", "at once"], "rev-vdW-DF2": ["at once", "at once", "at once"], "optB88-vdW": [10.8, 12.2, "at once"]}}}}, "SiOCH": {"cell": "1.45 nm², with 120 atoms in the slab and its layer, 1×1 k-points and a cutoff of 540 eV", "whole_molecule": {"held_by": "no bond or hydrogen bond, going by distances", "shortest_distances_Å": {"its C to the face's Si": 3.53}, "height_of_its_Ru_above_the_undisturbed_layer's_highest_heavy_atom_Å": 1.4, "bader_charge_of_the_bound_molecule_e": 0.01, "binding_energy_eV": {"r²SCAN+rVV10": -0.69, "rev-vdW-DF2": -0.62, "optB88-vdW": -0.91, "HSE06-D3(BJ)": -0.77, "ωB97M-V": -0.78, "spread": "0.29 eV (42%)"}, "vibrations": "estimated", "desorption": {"log10_prefactor_per_second_at_250_C": 18.2, "log10_rate_constant_per_second": {"r²SCAN+rVV10": [11.3, 12.7, "at once"], "rev-vdW-DF2": [12.2, "at once", "at once"], "optB88-vdW": [8.7, 10.6, 11.8], "HSE06-D3(BJ)": [10.3, 11.9, 12.9], "ωB97M-V": [10.2, 11.8, 12.8], "spread": [3.5, null, null]}}}, "fastest_reaction_by_r²SCAN+rVV10_at_250_C": {"equation": "O–H* + Ru(EtCp)₂ → O–Ru(EtCp)* + EtCpH", "sort": "exchange of its EtCp with the face's O–H", "lengths_at_its_top_Å": {"O–H, parting": 1.26, "H–C, forming": 1.35, "Ru–O, forming": 2.15}, "reaction_energy_with_the_by_product_in_the_gas_eV": {"r²SCAN+rVV10": 2.53, "rev-vdW-DF2": 2.51, "optB88-vdW": 2.16, "HSE06-D3(BJ)": 2.5, "ωB97M-V": 2.54, "spread": "0.38 eV (15%)"}, "desorption_barrier_of_the_by_product_eV": {"r²SCAN+rVV10": 1.52, "rev-vdW-DF2": 1.48, "optB88-vdW": 1.57, "HSE06-D3(BJ)": 1.32, "ωB97M-V": 1.38, "spread": "0.25 eV (16%)"}, "vibrations": "estimated", "log10_prefactor_per_second_at_250_C": 12.6}}}, "precursor_on_a_layer_with_one_molecule_missing": {"Ru(0001)": {"note": "These take the layer as given, though r²SCAN+rVV10 doesn't show it to stay at 350 °C.", "not_searched": ["The clean face's reaction Ru(EtCp)₂ → Ru(EtCp)* + EtCp* wasn't searched here."], "whole_molecule": {"held_by": "no bond or hydrogen bond, going by distances", "shortest_distances_Å": {"its H to an inhibitor's H": 2.19}, "height_of_its_Ru_above_the_undisturbed_layer's_highest_heavy_atom_Å": 3.1, "bader_charge_of_the_bound_molecule_e": 0.0, "binding_energy_eV": {"r²SCAN+rVV10": -0.52, "rev-vdW-DF2": -0.43, "optB88-vdW": -0.69, "spread": "0.26 eV (50%)"}, "vibrations": "estimated", "desorption": {"log10_rate_constant_per_second": {"r²SCAN+rVV10": ["at once", "at once", "at once"], "rev-vdW-DF2": ["at once", "at once", "at once"], "optB88-vdW": [11.3, 12.6, "at once"]}}}, "fastest_reaction_by_r²SCAN+rVV10_at_250_C": {"equation": "Ru(EtCp)₂ → C₁₄H₁₇Ru* + H*, by C–H scission", "doubts": ["Some of these results are doubtful; see the notes after them."], "sort": "scission of one of its C–H bonds", "lengths_at_its_top_Å": {"C–H, parting": 1.61}, "reaction_energy_eV": {"r²SCAN+rVV10": 0.92, "rev-vdW-DF2": 1.49, "optB88-vdW": 1.27, "spread": "0.57 eV (62%)"}, "vibrations": "estimated", "log10_prefactor_per_second_at_250_C": 11.6, "notes_on_the_results": {"doubts": ["By r²SCAN+rVV10 at 250 °C its H could return within a second, so its rate holds only if that H is carried off.", "Its saddle wasn't followed down to the reactants and the products.", "The search moved inhibitors by up to 2.2 Å across the face, and the energies include that. No barrier to those moves was calculated, so the layer may block more than this shows."]}}}, "SiOCH": "The cell holds one molecule, so this is the clean surface."}, "comparison": {"about": "These are calculated steps on ideal slabs, and no forecast of whether or where a film grows, even where the methods agree. A rule that we built on such steps called 22 of 50 published cases of selective deposition rightly (44%), where always saying “no selectivity” gets 25. What follows comes from the same states as the rates above. The precursor's uptake is how often an empty site gains it for at least a second. Where the bound molecule stays that long, every collision is assumed to count, less any that a calculated saddle before that state turns back. Otherwise it's the collisions times the chance of its likeliest reaction that leaves its central atom there. It has a range where a product can fall back or carry that atom off, or where the whole molecule, if it ignored its neighbours, would fill most sites but leaves within a second, as the further step that uses that state up takes a second or no time. Where r²SCAN+rVV10 has a by-product leave within that second, its calculated exit is the further step, and gives no range. By our own criterion the inhibitor stays where a lone molecule takes the layer's form within 100 s at 100 Pa, and then can't return to the gas within a second. A form that loses an H to a metal, or an acidic one to a bare metallic nitride's N or a metal's adsorbed O (whose hop to the metal is assumed), stays instead unless it's over 0.2 eV uphill in free energy, with that H adsorbed or gone as H₂ at 0.1 Pa, and always where we lack the H's energy. The layer is then taken to be complete, unless heat removes one of its molecules, or takes one over the top of a scission on a metal (other than a β hydrogen's), within a second, which may only thin it, and the precursor then has no rate. Nor has it where a form that wouldn't last crosses such a top, or loses one of two fragments other than H, sooner than it returns to the gas. Otherwise, where no form stays the surface is taken to be clean, though a few molecules may still break there, and where only another form does, whose layer wasn't calculated, the precursor has no rate. A layer is full by our own cut-off on what a further molecule gains, and a missing molecule's site is as it was before the inhibitor came. Further bonds, cross-links and reactions of a molecule's leftover ligands are left out, and only a few sorts of loss were searched. A form that has given off a by-product is assumed not to return, though on a hydroxylated oxide it might, by taking a neighbouring OH's proton.", "the_inhibitor's_fate": {"Ru(0001)": {"note": "These leave out a possible way of decomposing, which wasn't searched.", "r²SCAN+rVV10": ["stays", "stays", "thins or decomposes"], "rev-vdW-DF2": ["stays", "thins or decomposes", "thins or decomposes"], "optB88-vdW": ["stays", "thins or decomposes", "thins or decomposes"]}, "SiOCH": {"note": "These leave out its decomposition, which has no calculated rate.", "r²SCAN+rVV10": ["stays", "stays", "stays"], "rev-vdW-DF2": ["stays", "stays", "stays"], "optB88-vdW": ["stays", "stays", "stays"], "HSE06-D3(BJ)": ["stays", "stays", "stays"], "ωB97M-V": ["stays", "stays", "stays"]}}, "log10_of_the_precursor's_uptake_on_Ru(0001)_over_that_on_SiOCH": {"without the inhibitor": {"r²SCAN+rVV10": ["18.8 to 22.8", 18.6, 15.6], "rev-vdW-DF2": ["19.1 to 22.0", 17.8, 15.0], "optB88-vdW": ["14.4 to 18.1", 14.7, 12.4], "spread": [4.7, 3.9, 3.2]}}, "at_250_C": {"the inhibitor": "By r²SCAN+rVV10, on Ru(0001) the inhibitor stays, and on SiOCH it stays. On Ru(0001) heat breaks up a better-held molecule of the layer in very roughly 10^1 s (C₄H₇O₂* → C₄H₇O* + O*, +1.1 eV), though its fragments lie so high, where its path ended, that they would nearly always rejoin. What that leaves can differ from the calculated gap. On Ru(0001) the layer may decompose far sooner than calculated, by a scission that wasn't searched. On Ru(0001) no rate is given for the layer's loss by H₂. On SiOCH the layer that we call full hides only 20% of the face, not counting any groups of the face's own. On SiOCH no rate is given for the layer's loss by heat. By rev-vdW-DF2 and optB88-vdW, on Ru(0001) it thins or decomposes. The film's own surface is like Ru(0001), so in this model further doses of the inhibitor would fare on the film as they do there.", "without the inhibitor": "By r²SCAN+rVV10, on Ru(0001) the precursor binds by 3.2 eV and stays, and is assumed to be taken up at every collision, which is an upper limit, as any barrier on its way in is left out. On Ru(0001) its bound state already has a bond far longer than in the gas, and so is partly reacted. On SiOCH the precursor is taken up by reacting (O–H* + Ru(EtCp)₂ → O–Ru(EtCp)* + EtCpH), at under 10^-10 s⁻¹. On SiOCH part of that reaction's way has no calculated top, so the rate may be too high. Its calculated uptake is at least tenfold faster on Ru(0001) by all 3 methods."}}, "run_times": {"about": "Measured hours of all the calculations that this pair draws on, most of which other records share. A card is a GPU.", "programs": ["dft", "dft", "PET-MAD-S 1.6.0", "dft-python", "simple-dftd3 1.7"], "r²SCAN+rVV10": {"core_hours": 2281.9, "card_hours": 0.3}, "rev-vdW-DF2": {"core_hours": 317.36}, "optB88-vdW": {"core_hours": 343.56}, "HSE06-D3(BJ)": {"core_hours": 20.48, "card_hours": 0.07}, "ωB97M-V": {"core_hours": 142.19, "card_hours": 0.16}, "searches, and other runs": {"core_hours": 1121.85, "card_hours": 0.25}}}